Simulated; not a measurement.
{"property": "capture of carriers at a defect's level", "host": "Hf₀.₅Zr₀.₅O₂ in hafnia's polar orthorhombic form, with Hf and Zr in alternate (001) planes", "formula": "HfZrO4", "space_group": "Pc", "defect": "N on a site of O next to Y on a site of Zr", "symbol": "N_O–Y_Zr", "level": "(0/-1)", "lies_on": "site 2 of O's 4 kinds (2 Hf and 1 Zr at a mean 2.11 Å in the crystal)", "series": ["Capture at the levels of N_O–Y_Zr in Hf₀.₅Zr₀.₅O₂ in hafnia's polar orthorhombic form, with Hf and Zr in alternate (001) planes", "Capture at the (0/-1) level of N_O in Hf₀.₅Zr₀.₅O₂ in hafnia's polar orthorhombic form, with Hf and Zr in alternate (001) planes, alone and with a neighbouring defect", "Capture at the (0/-1) level of Y_Zr in Hf₀.₅Zr₀.₅O₂ in hafnia's polar orthorhombic form, with Hf and Zr in alternate (001) planes, alone and with a neighbouring defect"], "method": "Every value is calculated by DFT, and not measured, in our plane-wave PAW DFT code. Each is under its method's name: the screened hybrid HSE06; DD-r²SCAN, which is r²SCAN with a share of 1/ε∞ = 0.205 of unscreened exact exchange; the middle-range hybrid HISS; or plain r²SCAN, whose gap is too narrow. The cell has 144 sites, on r²SCAN's lattice, with one mean-value k-point and smooth cutoffs centred on 510 eV (HSE06 and HISS) and 540 eV (DD-r²SCAN and r²SCAN). Each charge's start came from a search of many sites, shapes and spins in r²SCAN and HSE06, on an earlier build. HSE06 relaxed those starts. To find two states that a downhill path joins, one charge's structure is then given the other charge and relaxed. Each method relaxed both states at those spins, and followed each along the line through the minima, with closed shells kept unpolarised. Lower electronic states were searched for at both minima's structures, and not at the other points. The points take a looser SCF tolerance than the default, which moved a test's energy by under 0.2 meV. Where the carrier leaves its orbital on the defect, the difference of the two curves is extended as a straight line. Levels have Kumagai and Oba's correction (Phys. Rev. B 89, 195205), and count from that method's own band edges. The ions beyond the cell are added, as a second vibration that a point charge displaces, to the relaxation energies, Huang–Rhys factors, light, barriers and cross-sections. Cross-sections follow Alkauskas, Yan and Van de Walle (Phys. Rev. B 90, 075202), on each method's anharmonic curves. All take HSE06's electron–phonon coupling with the bands within 26 meV of the edge, uncorrected for the cell's charge, and a point charge's Sommerfeld factor at HSE06's harmonic mean mass. That analysis is by our own code. There is no spin–orbit coupling, dispersion term, vibrational entropy or narrowing of the gap by vibrations.", "lab_check": {"result": "This kind missed most of the marks that were set before it was compared with measurements. Only its levels passed. The figures are HSE06's, mostly for Si, Ge and GaN, and no gate oxide or silicon nitride was checked.", "levels": "Passed in HSE06 and DD-r²SCAN, and missed in the other two. 55 of 57 were found, and missed by 0.13 eV on average (10% of the gap), and by up to 0.67. DD-r²SCAN's missed by 0.13, HISS's by 0.18 and r²SCAN's by 0.28. Differences within a host missed by 0.14 eV, which is 90% of their mean size, though those over 0.2 eV had the right sign in 93% of pairs. The only three in oxides (Ga₂O₃ and ZnO) were all about 0.4 eV too shallow (34 to 71% of their depth). HSE06's gaps of GaN and AlN are 8% too narrow, and the other hybrids' 5 to 16% too wide. Oxides' gaps may be further off.", "relaxation_energies": "Missed. 20 were too large by 0.17 eV on average (53% of the measured mean), as an offset and not a factor, and the other hybrids' were larger still. In GaN about 0.07 eV of that comes from how the measured ones are defined. Changes within a host were good to 28%, and those over 0.1 eV had the right sign in 96% of pairs. Ten phonon energies were 37% too low, largely as they leave out the ions beyond the cell.", "light": "Missed. All 16 energies were too low, by 0.45 eV on average (17%; DD-r²SCAN's missed by 12% and HISS's by 11%) and by up to 1.3 in ZnO, though changes over 0.2 eV within a host all had the right sign. Ten widths in GaN were within 11% on average, but their order was unreliable.", "cross_sections": "Missed badly. 30 of 44 got a value. The 16 that release under three times their relaxation energy were off by a median factor of 10, and by up to 10⁵. The other 14 were off by a median factor of about 6,000, and by up to 10¹⁰ or more, nearly all too low, as were all 7 at attractive centres.", "barriers": "Missed. The cross-sections' own had a value for only 11, which missed by 0.02 eV on average, or as much as their size. Of the 16 classical barriers on the curves, 8 were under 0.1 eV, and the rest were 0.12 to 2.3 eV. So a high barrier or a small cross-section here doesn't show that the real capture is slow."}, "known_error": "A random sample, of 69 levels of 25 defects, was repeated in HSE06 in a cell about twice as large, at one k-point. In gaps over 2 eV the levels moved by 0.3% of the gap on average, the relaxation energies by 1.5% of their mean and the barriers by 5% of theirs. In narrower gaps those were 1.3%, 7% and 27%, the last mostly in a few cases. Cross-sections typically moved under twofold, but at worst by over 10⁵ (in Ge). By the later, fuller set of those repeats, about one in nine distances between the minima, and one in seven Huang–Rhys factors, moved by 10% or more. Searching 26 crossings in all coordinates changed their barriers by about 20% of their mean, and lowered 5 by over 0.1 eV. In a small cell, VASP's HSE06 repeated 172 sums of the two relaxation energies to 0.3% of their mean in the wider gaps, and to 0.5% in the narrower. In one more it ended in another electronic state, and was 55% higher. A barrier that rests on an extended curve is rough. Searching 61 defects again, with three times the random moves, found a lower state at 7 of their 183 stable charges (4%).", "definitions": "Q is the mass-weighted distance along the straight line from the higher charge's minimum (x = 0) to the lower's (x = 1). A charge's relaxation energy is its energy at the other's structure above its own minimum. Its phonon energy is from the cell's curvature along Q about that minimum, and its Huang–Rhys factor counts the phonons in its relaxation. A barrier on the curves is the least classical energy at which the two states meet, with the carrier at its band's edge. Tunnelling or a crossing off the line can make a real activation energy far lower, and a repulsive centre's field adds to it. Marcus's is (released − λ)²/4λ, for the mean relaxation energy λ, where the two are within twofold. A capture is inverted if it releases more than the final charge's relaxation energy. Light's energies are vertical ones, between the level and that band's edge. They're given where they lie in the gap and both charges keep the carrier on the defect, and don't show that it glows. A width is at half height, for a Gaussian. It takes one vibration along the line for all those in the cell, and so is narrower than they would give wherever soft and stiff ones both take part. A cross-section is for direct capture by many phonons alone, into one final structure, and is the coefficient over √(3kT/m), with the density-of-states mass. It leaves out capture through excited or hydrogen-like states, other vibrations, Auger capture and light, so a real one can be far larger. The carrier is taken to be in its band, though many oxides trap holes by themselves. A host's atom between the sites, with an empty site beside it, has sometimes just swung aside by about 1 Å, with its bonds whole. A small v is a vacancy.", "notes_with_values_in_HSE06_unless_they_name_another_method": ["In this host HSE06 traps a hole with no defect, about 0.35 eV from its band's edge. So a defect binds one only by as much as its level is deeper than that.", "Some of these results are doubtful; see the notes after them."], "band_gap_eV": {"HSE06": 5.62, "DD-r²SCAN": 6.33, "HISS": 6.49, "r²SCAN": 4.47}, "level_above_valence_band_eV": {"HSE06": 2.27, "DD-r²SCAN": 2.39, "HISS": 2.72, "r²SCAN": 1.28}, "distance_between_the_minima_u½Å": {"HSE06": 5.62, "DD-r²SCAN": 5.59, "HISS": 5.68, "r²SCAN": 5.44}, "longest_move_of_an_atom_Å": {"HSE06": 0.69, "DD-r²SCAN": 0.69, "HISS": 0.72, "r²SCAN": 0.65}, "part_of_each_relaxation_energy_from_ions_beyond_the_cell_eV": 0.29, "states": [{"charge": 0, "net_spin_μB": 0, "structure_in_HSE06": "One N lies 0.53 Å from a 3-fold site of O, with 1 O at 1.51 Å, 2 Hf at 2.13 to 2.14 Å, 1 Y at 2.40 Å and 1 Zr at 2.82 Å. One Y lies on a 7-fold site of Zr, with 7 O at 2.16 to 2.99 Å and 1 N at 2.40 Å. Those two atoms are 2.40 Å apart. Of the host's other atoms, these have drawn apart: Hf–O from 2.14 to 2.93 Å.", "relaxation_energy_eV": {"HSE06": 2.33, "DD-r²SCAN": 2.3, "HISS": 2.57, "r²SCAN": 1.72}, "phonon_energy_meV": {"HSE06": 58, "DD-r²SCAN": 57, "HISS": 63, "r²SCAN": 52}, "Huang_Rhys_factor": {"HSE06": 38.0, "DD-r²SCAN": 39.0, "HISS": 40.0, "r²SCAN": 31.0}}, {"charge": -1, "net_spin_μB": 1, "structure_in_HSE06": "One N lies on a 3-fold site of O, with 2 Hf at 2.07 to 2.12 Å, 1 Y at 2.33 Å and 2 O at 2.60 to 2.67 Å. One Y lies on a 7-fold site of Zr, with 6 O at 2.16 to 2.36 Å and 1 N at 2.33 Å. Those two atoms are 2.33 Å apart.", "relaxation_is_a_rough_one_from_an_extended_curve_in": "HSE06, DD-r²SCAN, HISS and r²SCAN", "relaxation_energy_eV": {"HSE06": 4.14, "DD-r²SCAN": 4.41, "HISS": 4.74, "r²SCAN": 3.88}, "phonon_energy_meV": {"HSE06": 35, "DD-r²SCAN": 35, "HISS": 37, "r²SCAN": 34}, "Huang_Rhys_factor": {"HSE06": 110.0, "DD-r²SCAN": 120.0, "HISS": 120.0, "r²SCAN": 110.0}}], "electron_capture": {"reaction": "N_O–Y_Zr(0) + e⁻ → N_O–Y_Zr(-1)", "centre": "neutral", "energy_released_eV": {"HSE06": 3.35, "DD-r²SCAN": 3.94, "HISS": 3.78, "r²SCAN": 3.18}, "barrier_rests_on_an_extended_curve_in": "HSE06, DD-r²SCAN, HISS and r²SCAN", "barrier_on_the_curves_eV": {"HSE06": 0.07, "DD-r²SCAN": 0.02, "HISS": 0.09, "r²SCAN": 0.05}, "Marcus's_barrier_eV": {"HSE06": 0.0, "DD-r²SCAN": 0.03, "HISS": 0.0}, "absorbed_light_that_frees_the_carrier_eV": {"DD-r²SCAN": 6.24, "HISS": 6.35}, "direct_multiphonon_cross_section_at_300_K_cm²": {"HSE06": 3.5e-16, "DD-r²SCAN": 1.5e-15, "HISS": 1.9e-16, "r²SCAN": 5.5e-16}, "its_range_among_the_hybrids_in_decades": 0.9, "in_HSE06": {"coupling_eV_per_u½Å": 0.0073, "coupling_taken_at": "N_O–Y_Zr(-1)", "Sommerfeld_factor_at_300_K": 1.0, "coefficient_at_300_K_cm³_per_s": 3.1e-09, "cross_section_cm²": {"150 K": 3.1e-16, "450 K": 4.2e-16}, "its_activation_energy_near_300_K_eV": 0.01}}, "hole_capture": {"reaction": "N_O–Y_Zr(-1) + h⁺ → N_O–Y_Zr(0)", "centre": "attractive", "energy_released_eV": {"HSE06": 2.27, "DD-r²SCAN": 2.39, "HISS": 2.72, "r²SCAN": 1.28}, "barrier_on_the_curves_eV": {"HSE06": 0.0, "DD-r²SCAN": 0.0, "HISS": 0.01}, "Marcus's_barrier_eV": {"HSE06": 0.07, "DD-r²SCAN": 0.07, "HISS": 0.06}, "emitted_light_eV": {"DD-r²SCAN": 0.1, "HISS": 0.14}, "no_cross_section": "No usable electron–phonon coupling was obtained."}, "agreement_between_methods": {"the_level_lies": {"in the gap's lower half": "HSE06, DD-r²SCAN, HISS and r²SCAN"}, "the_lower_barrier_on_the_curves_is": {"the hole's": "HSE06 and HISS", "neither, within 0.05 eV or both too high": "DD-r²SCAN", "the electron's": "r²SCAN"}, "the_electron's_capture_is": {"not inverted": "HSE06, DD-r²SCAN, HISS and r²SCAN"}, "the_hole's_capture_is": {"not inverted": "HSE06 and r²SCAN", "inverted": "DD-r²SCAN and HISS"}, "range_of_λ_among_the_hybrids_as_percent_of_its_mean": 12}, "atoms_in_HSE06": {"orbital_that_takes_the_carrier": "By Löwdin's projections at x = 0.5 and one k-point, which can make like atoms differ, it has 56% on N1 (mostly p) and 23% on O1 (mostly p), and 2% on the half of the atoms that is furthest from the defect.", "bonds_and_near_distances_that_change_most_Å_from_0_to_-1": ["O1–N1 1.509 → 2.600", "Hf3–O1 2.932 → 2.158", "Zr1–N1 2.825 → 3.198", "O9–Y1 2.988 → 3.195", "Hf2–O10 2.105 → 2.221", "Zr1–O11 2.181 → 2.291"], "columns": "atom | place at x = 0, in Å from the defect's middle | move to x = 1, in Å | moments at x = 0 and 1, in μB | Bader charges likewise", "nearest_atoms": ["N1 | -0.51 -0.62 0.89 | 0.37 0.20 0.13 | 0.00 0.71 | -1.05 -1.31", "Y1 | 0.51 0.62 -0.89 | 0.01 0.03 -0.04 | 0.00 0.03 | 2.26 2.25", "O1 | -1.98 -0.96 0.85 | -0.69 -0.04 0.06 | 0.00 0.06 | -0.97 -1.37", "Hf1 | 0.83 -2.11 1.62 | 0.04 0.00 0.02 | 0.00 0.04 | 2.73 2.72", "Hf2 | -1.78 0.90 1.72 | -0.04 -0.18 -0.07 | 0.00 0.03 | 2.71 2.73", "O2 | 1.43 -1.14 -1.74 | 0.01 0.00 0.02 | 0.00 0.00 | -1.38 -1.38", "O3 | 1.95 1.73 0.42 | 0.00 -0.02 -0.01 | 0.00 0.01 | -1.40 -1.40", "O4 | -1.27 -0.43 -1.84 | -0.06 0.03 0.10 | 0.00 0.01 | -1.36 -1.37", "O5 | -0.61 2.08 -2.24 | -0.01 0.02 -0.01 | 0.00 0.00 | -1.40 -1.41", "O6 | -0.73 2.12 0.42 | -0.05 -0.03 -0.01 | 0.00 0.01 | -1.39 -1.39", "O7 | 2.16 1.74 -2.23 | 0.00 0.00 -0.01 | 0.00 0.00 | -1.39 -1.39", "O8 | -0.75 -3.17 0.31 | 0.01 0.14 0.05 | 0.00 0.02 | -1.38 -1.39", "Zr1 | -2.02 -2.07 -1.01 | -0.10 0.05 0.09 | 0.00 0.01 | 2.72 2.73", "O9 | 2.40 -0.93 0.83 | 0.16 -0.09 0.05 | 0.00 0.03 | -1.40 -1.38", "O10 | -0.50 2.06 2.92 | -0.04 -0.03 -0.02 | 0.00 0.01 | -1.38 -1.39", "O11 | -0.52 -3.08 -2.22 | -0.01 0.03 0.02 | 0.00 0.00 | -1.38 -1.39", "Hf3 | -4.54 -2.12 1.70 | 0.12 0.09 -0.07 | 0.00 0.00 | 2.75 2.77"]}, "curves_in_HSE06": {"columns": "x | Q in u½Å | the cell's energy in eV above its own minimum, of N_O–Y_Zr(0) | of N_O–Y_Zr(-1). Brackets mark a point that the curve leaves out, as one charge's electrons are changing their state there or before it, and a dash one that wasn't obtained.", "points": ["-0.34 | -1.89 | 2.676 | (6.045)", "-0.27 | -1.52 | 1.457 | (4.828)", "-0.19 | -1.09 | 0.626 | (3.999)", "-0.15 | -0.82 | 0.316 | (3.690)", "0.00 | 0.00 | 0.000 | (3.362)", "0.17 | 0.94 | 0.219 | 2.650", "0.33 | 1.87 | 0.643 | 1.655", "0.50 | 2.81 | 1.079 | 0.923", "0.67 | 3.75 | 1.451 | 0.423", "0.83 | 4.69 | 1.752 | 0.113", "1.00 | 5.62 | 2.040 | 0.000", "1.19 | 6.69 | 2.481 | 0.181", "1.34 | 7.52 | 3.051 | 0.643", "1.48 | 8.31 | 3.916 | 1.449", "1.61 | 9.04 | (5.154) | 2.658"]}, "host_crystal": {"primitive_cell_Å": ["0.0000 5.0511 0.0000", "-0.0077 0.0000 5.0781", "5.2654 0.0000 -0.0080"], "supercell_matrix": [[-2, 1, -1], [1, -2, -1], [-1, -2, 1]], "nearest_image_Å": 12.5, "means_over_directions_in_r²SCAN": {"optical_permittivity": 4.88, "static_permittivity": 23.6, "mean_longitudinal_optical_phonon_meV": 83}, "masses_of_one_band_and_valley_in_HSE06": {"electron": {"density_of_states": 1.8, "harmonic_mean": 1.8}, "hole": {"density_of_states": 2.5, "harmonic_mean": 1.7}}}, "notes_on_the_results": {"notes_with_values_in_HSE06_unless_they_name_another_method": ["At the other charge's structure N_O–Y_Zr(0) has a lower electronic state than the one whose values are given: by 0.38 eV in HSE06 (net spin 0 μB), 0.57 eV in DD-r²SCAN (net spin 0 μB), 0.88 eV in HISS (net spin 2 μB) and 0.45 eV in r²SCAN (net spin 2 μB).", "N_O–Y_Zr(-1) is never the lowest charge (a negative U), by at least 0.11 eV: 0 and -2 are equal at 2.15 eV from the valence band's edge, though their lowest states and its own aren't all on one kind of site.", "In the search for starts this pair at -1 lay above its separated parts at every Fermi level, so there it isn't bound, and would last only while they can't move.", "In HSE06, DD-r²SCAN, HISS and r²SCAN an atom moves by over 0.6 Å, so one straight vibration describes the change only roughly."]}, "run_times": ["HSE06 relaxation and search for lower electronic states in our DFT code, 3 runs (144 atoms): 33 to 46 s each on one H100.", "HSE06 in our DFT code: both charges' relaxations, the points of both curves, and the searches for lower electronic states (144 atoms): 330 s on one H100.", "HSE06 relaxation of the perfect supercell, and band edges in the primitive cell, in our DFT code (144 atoms): 24 s on one H200.", "HSE06 electron–phonon couplings with the band edges in our DFT code (144 atoms): 105 s on one H100.", "DD-r²SCAN in our DFT code: both charges' relaxations, the points of both curves, and the searches for lower electronic states (144 atoms): 347 s on one H100.", "DD-r²SCAN relaxation of the perfect supercell, and band edges in the primitive cell, in our DFT code (144 atoms): 24 s on one H200.", "HISS in our DFT code: both charges' relaxations, the points of both curves, and the searches for lower electronic states (144 atoms): 704 s on one H100.", "HISS relaxation of the perfect supercell, and band edges in the primitive cell, in our DFT code (144 atoms): 34 s on one H200.", "r²SCAN in our DFT code: both charges' relaxations, the points of both curves, and the searches for lower electronic states (144 atoms): 1,417 s on 32 vCPUs (AMD EPYC 9755).", "r²SCAN relaxation of the perfect supercell, and band edges in the primitive cell, in our DFT code (144 atoms): 17 s on 32 vCPUs (AMD EPYC)."]}